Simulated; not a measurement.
{"material": "amorphous SiO₂/largely crystalline HfO₂ with an oxide layer of 50% Li and 50% Sc", "family": "dipole layers between amorphous silica and largely crystalline hafnia", "design": {"dopant": "Sc", "codopant": "Li", "share": 50}, "added_cations_1e14_per_cm2": {"Li": 3.63, "Sc": 3.63}, "method": "Learned potentials made this structure. NEP89 quenched the two films, and PET-MAD relaxed them, and then, with every mass set to 25 u, melted the middle of the stack at 5000 K, held it at 3200 K for 4.5 ps, cooled it to 1400 K in 9 ps and then to 100 K, and relaxed it. r²SCAN at 500 eV (PAW, Γ point, dipole correction) then relaxed it for up to 12 steps, towards 0.12 eV/Å. Atoms tagged 0 stayed where the potentials put them, and those tagged 2 moved as one body. The undoped stacks' and crystalline oxides' values were calculated beforehand in the DFT code, with the same PAW files. A threshold shift is the vacuum step of a blank, which is the same stack with a layer of HfO₂, less this stack's.", "check_against_measurements": "This method missed its check: for six elements, differences between mean shifts were 0.32 V off, where 0.25 was allowed and predicting no change gives 0.44. That supports a large change's direction, and not its size. The other quantities are unchecked. No measured shift was compared for Li. Measured with Sc alone, in other stacks: −0.05 V for a whole film of its oxide, with fixed charge taken out (Adachi et al., ECS Transactions 11(4), 157, 2007).", "limits": "There is no silicon channel, gate metal or fixed charge, and the layer was put at the interface by hand. The potentials have no explicit long-range electrostatics. PET-MAD's energies favour large dipoles more than r²SCAN's do, so it probably exaggerates differences between layers. The slab's free faces can set its gap. The melt's height is fixed by an assumed volume for each oxide, which the added thickness mostly repeats.", "note": "This is one small glass. Its step scatters from glass to glass by 0.6 to 1.2 V, depending on the layer, so only the mean of many is a prediction. A state's shares are as the DFT code divides it among the atoms, and another division would give other shares.", "zero_of_the_shifts": "The blank only adds HfO₂ to HfO₂, which should shift nothing, yet its vacuum step lies 0.26 ± 0.05 V from that of the stack with no layer, for an unknown cause. So the zero of these shifts is unsure by about that much, and those from the blank were mostly more negative than the measured ones.", "threshold_shift_of_all_cells_V": {"mean": -0.654, "standard_error": 0.082, "cells": 128, "mean_from_the_stack_with_no_layer": -0.389}, "r2SCAN": {"vacuum_step_hafnia_less_silica_eV": -0.42, "slab_gap_eV": 4.362, "highest_filled_state_shares": {"O": 0.95, "Si": 0.0, "Hf": 0.05, "Li": 0.0, "Sc": 0.0}, "lowest_empty_state_shares": {"O": 0.48, "Si": 0.01, "Hf": 0.49, "Li": 0.01, "Sc": 0.02}, "threshold_shift_V": -0.496, "largest_force_left_eV_per_angstrom": 0.084, "dopants": {"Li": {"effective_coordination_number": 2.87, "oxygen_bond_angstrom": 1.977, "share_of_its_oxygens_on_Si": 0.5, "share_of_its_oxygens_on_Hf": 0.58}, "Sc": {"effective_coordination_number": 4.62, "oxygen_bond_angstrom": 2.054, "share_of_its_oxygens_on_Si": 0.44, "share_of_its_oxygens_on_Hf": 0.62}}, "Si_O_Si_bridges": 38, "oxygens_on_one_Si": 20, "O_O_bonds": 0}, "structure_from_the_learned_potentials": {"cell_angstrom": [10.5, 10.5, 29.0], "elements": "O O O O O O O O O O Si O O Si O Si O Si Si Si O O Si O Si Si O O O O O O O O O Si Si Si Si O O O O Si Si Si Si O O O O O O Si O Si Si Si O Si Si O O O Si O O O O O O O O O Hf O O Hf O O O O Hf Hf O Hf Hf O O O O O O O Hf Hf Hf O O O Hf O O O O Hf O O O O O Hf Hf O O O O Hf O O O Hf Hf O O Hf Hf O O O Hf O Hf O O Hf Hf O Hf O Hf O O O O O Li Li Li O Sc Li O O Sc Sc O Sc O O", "tags": "1111110101100110011011001100011111101000000011001010110101000101010000002122121222221111211211111221122111122212122222112121221122222111112122111111111111111111", "positions_angstrom": [[3.674, 6.512, 13.588], [5.262, 4.56, 15.117], [9.818, 10.325, 11.451], [1.512, 0.49, 10.262], [8.314, 7.122, 15.707], [8.781, 2.232, 16.038], [4.453, 9.65, 7.246], [0.949, 0.356, 13.558], [8.537, 1.467, 6.797], [10.048, 5.363, 11.528], [8.492, 6.561, 17.229], [7.376, 3.233, 5.484], [0.946, 4.693, 7.486], [6.16, 4.396, 13.768], [5.651, 10.497, 10.994], [6.876, 3.673, 9.408], [5.668, 2.308, 7.009], [8.011, 1.974, 14.628], [1.667, 2.058, 10.758], [7.638, 4.477, 6.525], [7.62, 4.616, 10.49], [6.947, 2.121, 9.921], [7.037, 1.801, 6.269], [3.736, 7.984, 9.305], [1.261, 10.438, 15.123], [0.034, 10.326, 9.978], [4.227, 7.091, 6.898], [0.634, 2.072, 7.077], [2.06, 8.692, 7.379], [8.344, 7.147, 10.825], [7.403, 3.355, 14.057], [3.9, 6.215, 11.03], [8.964, 1.325, 13.488], [0.39, 2.232, 11.85], [1.551, 7.143, 12.026], [10.15, 5.696, 7.51], [0.165, 6.457, 12.569], [1.544, 3.213, 7.815], [5.978, 0.838, 9.656], [6.539, 0.26, 5.892], [0.088, 8.867, 9.212], [5.784, 6.479, 8.874], [7.687, 3.846, 8.023], [4.573, 2.698, 8.135], [5.076, 9.694, 12.299], [4.896, 7.135, 10.075], [0.469, 8.68, 7.63], [9.09, 5.178, 6.384], [5.907, 7.829, 11.099], [5.279, 3.87, 9.05], [6.286, 9.072, 13.258], [10.352, 9.984, 6.854], [2.967, 2.52, 11.561], [10.256, 0.903, 12.613], [9.738, 0.863, 8.984], [3.189, 7.181, 12.238], [5.798, 6.813, 7.267], [8.862, 5.7, 10.44], [4.536, 1.378, 9.091], [9.944, 0.983, 7.384], [3.575, 8.362, 7.716], [3.737, 8.727, 12.124], [6.461, 5.6, 6.438], [2.528, 3.731, 14.284], [6.073, 9.755, 7.109], [6.775, 5.869, 13.336], [9.519, 5.755, 9.003], [6.605, 8.215, 6.957], [3.15, 3.108, 7.474], [6.627, 10.364, 8.524], [1.504, 2.949, 9.403], [10.481, 7.232, 7.112], [4.65, 1.256, 21.698], [6.208, 5.324, 19.772], [1.148, 7.977, 23.088], [1.145, 9.231, 21.505], [1.076, 1.487, 18.766], [6.397, 5.392, 21.988], [5.196, 3.69, 12.671], [1.15, 6.506, 21.7], [6.396, 4.018, 23.458], [8.144, 9.233, 21.505], [9.898, 5.394, 21.988], [4.65, 2.725, 23.09], [2.523, 9.759, 17.797], [2.028, 3.157, 19.443], [1.188, 9.918, 19.358], [9.684, 5.292, 19.843], [8.147, 6.508, 21.698], [2.492, 7.12, 18.406], [0.917, 4.085, 18.122], [1.151, 3.98, 21.508], [10.177, 6.471, 17.16], [6.59, 10.284, 19.799], [4.393, 6.096, 19.016], [3.142, 8.22, 16.739], [7.387, 7.528, 12.494], [2.9, 1.578, 23.516], [2.897, 4.019, 23.466], [4.794, 8.042, 18.57], [8.442, 9.162, 19.35], [9.893, 1.579, 23.515], [2.9, 6.829, 23.516], [8.448, 10.212, 17.709], [6.879, 0.954, 15.268], [7.878, 4.159, 19.216], [3.489, 2.722, 18.281], [6.397, 9.269, 23.463], [8.148, 1.261, 21.69], [4.648, 6.508, 21.696], [3.028, 0.1, 19.981], [9.895, 0.143, 21.989], [7.389, 1.313, 17.424], [6.396, 6.827, 23.515], [9.898, 6.829, 23.514], [4.654, 9.232, 21.503], [4.645, 3.98, 21.507], [2.897, 0.143, 21.988], [2.744, 5.16, 19.88], [0.992, 1.215, 16.07], [1.147, 1.256, 21.705], [4.756, 9.914, 19.122], [4.649, 7.977, 23.088], [9.855, 0.002, 19.954], [2.898, 9.27, 23.457], [8.148, 2.727, 23.084], [4.962, 0.0, 15.297], [8.781, 2.434, 18.616], [8.148, 3.985, 21.502], [6.402, 1.576, 23.513], [8.147, 7.978, 23.089], [9.896, 4.021, 23.459], [6.4, 0.14, 21.987], [1.955, 6.962, 15.731], [2.815, 9.9, 15.274], [10.422, 7.254, 15.241], [0.752, 6.256, 18.9], [0.483, 5.676, 13.961], [1.148, 2.729, 23.092], [5.425, 0.317, 17.416], [2.899, 5.391, 21.993], [9.893, 9.27, 23.46], [0.298, 9.16, 15.44], [7.918, 7.504, 18.382], [4.196, 5.356, 17.233], [9.539, 7.518, 13.179], [0.897, 3.832, 13.441], [2.654, 1.214, 17.157], [6.281, 7.251, 15.46], [4.915, 8.518, 15.843], [3.213, 5.368, 15.059], [4.121, 4.154, 11.17], [6.386, 2.998, 18.058], [4.223, 1.877, 15.538], [3.797, 2.45, 13.482], [10.415, 2.385, 17.367], [4.57, 0.42, 13.3], [4.804, 3.357, 16.925], [8.014, 5.059, 17.462], [0.039, 8.172, 19.175]]}, "structure_after_r2SCAN": {"cell_angstrom": [10.5, 10.5, 29.0], "elements": "O O O O O O O O O O Si O O Si O Si O Si Si Si O O Si O Si Si O O O O O O O O O Si Si Si Si O O O O Si Si Si Si O O O O O O Si O Si Si Si O Si Si O O O Si O O O O O O O O O Hf O O Hf O O O O Hf Hf O Hf Hf O O O O O O O Hf Hf Hf O O O Hf O O O O Hf O O O O O Hf Hf O O O O Hf O O O Hf Hf O O Hf Hf O O O Hf O Hf O O Hf Hf O Hf O Hf O O O O O Li Li Li O Sc Li O O Sc Sc O Sc O O", "tags": "1111110101100110011011001100011111101000000011001010110101000101010000002122121222221111211211111221122111122212122222112121221122222111112122111111111111111111", "positions_angstrom": [[3.643, 6.587, 13.585], [5.146, 4.529, 15.042], [9.735, 10.319, 11.413], [1.481, 0.481, 10.278], [8.194, 7.135, 15.606], [8.649, 2.231, 15.957], [4.453, 9.65, 7.246], [0.828, 0.364, 13.5], [8.537, 1.467, 6.797], [10.028, 5.39, 11.506], [8.344, 6.54, 17.12], [7.376, 3.233, 5.484], [0.946, 4.693, 7.486], [6.079, 4.431, 13.706], [5.667, 10.495, 10.987], [6.876, 3.673, 9.408], [5.668, 2.308, 7.009], [7.881, 2.001, 14.547], [1.61, 2.053, 10.758], [7.638, 4.477, 6.525], [7.616, 4.611, 10.486], [6.951, 2.119, 9.906], [7.037, 1.801, 6.269], [3.736, 7.984, 9.305], [1.14, 10.458, 15.064], [0.009, 10.318, 9.977], [4.227, 7.091, 6.898], [0.634, 2.072, 7.077], [2.06, 8.692, 7.379], [8.284, 7.146, 10.804], [7.335, 3.403, 13.977], [3.875, 6.231, 11.027], [8.83, 1.33, 13.412], [0.292, 2.237, 11.793], [1.526, 7.164, 12.003], [10.15, 5.696, 7.51], [0.132, 6.496, 12.536], [1.544, 3.213, 7.815], [5.978, 0.838, 9.656], [6.539, 0.26, 5.892], [0.088, 8.867, 9.212], [5.784, 6.479, 8.874], [7.687, 3.846, 8.023], [4.573, 2.698, 8.135], [5.032, 9.725, 12.283], [4.887, 7.133, 10.074], [0.469, 8.68, 7.63], [9.09, 5.178, 6.384], [5.886, 7.836, 11.093], [5.279, 3.87, 9.05], [6.223, 9.084, 13.252], [10.352, 9.984, 6.854], [2.895, 2.528, 11.565], [10.141, 0.92, 12.563], [9.738, 0.863, 8.984], [3.164, 7.219, 12.219], [5.798, 6.813, 7.267], [8.835, 5.711, 10.429], [4.536, 1.378, 9.091], [9.944, 0.983, 7.384], [3.575, 8.362, 7.716], [3.697, 8.765, 12.073], [6.461, 5.6, 6.438], [2.448, 3.79, 14.202], [6.073, 9.755, 7.109], [6.702, 5.905, 13.304], [9.519, 5.755, 9.003], [6.605, 8.215, 6.957], [3.15, 3.108, 7.474], [6.627, 10.364, 8.524], [1.504, 2.949, 9.403], [10.481, 7.232, 7.112], [4.453, 1.193, 21.594], [6.015, 5.301, 19.672], [0.951, 7.914, 22.984], [0.948, 9.168, 21.4], [0.894, 1.47, 18.683], [6.2, 5.329, 21.883], [5.141, 3.732, 12.587], [0.953, 6.442, 21.596], [6.199, 3.955, 23.354], [7.947, 9.17, 21.401], [9.7, 5.331, 21.884], [4.452, 2.662, 22.985], [2.299, 9.777, 17.673], [1.846, 3.126, 19.371], [0.992, 9.882, 19.252], [9.501, 5.272, 19.743], [7.95, 6.445, 21.593], [2.315, 7.161, 18.38], [0.749, 4.066, 18.047], [0.954, 3.917, 21.404], [10.026, 6.448, 17.087], [6.413, 10.256, 19.711], [4.204, 6.106, 18.946], [3.0, 8.237, 16.694], [7.355, 7.559, 12.489], [2.702, 1.515, 23.411], [2.7, 3.956, 23.362], [4.611, 8.055, 18.476], [8.255, 9.136, 19.243], [9.696, 1.516, 23.411], [2.702, 6.766, 23.411], [8.249, 10.195, 17.604], [6.712, 1.018, 15.174], [7.693, 4.15, 19.113], [3.318, 2.708, 18.219], [6.2, 9.206, 23.359], [7.951, 1.198, 21.585], [4.451, 6.445, 21.592], [2.836, 0.054, 19.876], [9.698, 0.08, 21.884], [7.237, 1.322, 17.329], [6.199, 6.764, 23.41], [9.7, 6.766, 23.41], [4.457, 9.169, 21.399], [4.448, 3.917, 21.402], [2.7, 0.08, 21.884], [2.557, 5.137, 19.776], [0.869, 1.252, 15.982], [0.95, 1.193, 21.6], [4.584, 9.921, 19.037], [4.452, 7.914, 22.983], [9.661, -0.025, 19.845], [2.701, 9.207, 23.352], [7.95, 2.664, 22.98], [4.806, 0.016, 15.254], [8.61, 2.429, 18.522], [7.951, 3.922, 21.398], [6.205, 1.513, 23.408], [7.95, 7.914, 22.985], [9.699, 3.958, 23.355], [6.203, 0.077, 21.883], [1.832, 6.962, 15.702], [2.693, 9.918, 15.186], [10.321, 7.27, 15.196], [0.588, 6.233, 18.841], [0.41, 5.703, 13.926], [0.95, 2.666, 22.988], [5.253, 0.337, 17.345], [2.701, 5.328, 21.888], [9.696, 9.207, 23.356], [0.184, 9.179, 15.403], [7.742, 7.483, 18.26], [4.01, 5.369, 17.157], [9.502, 7.562, 13.123], [0.814, 3.876, 13.373], [2.488, 1.236, 17.098], [6.178, 7.371, 15.361], [4.772, 8.541, 15.79], [3.118, 5.404, 15.019], [4.05, 4.173, 11.126], [6.207, 2.98, 17.99], [4.043, 1.887, 15.489], [3.743, 2.507, 13.46], [10.256, 2.39, 17.292], [4.502, 0.46, 13.247], [4.632, 3.352, 16.866], [7.854, 5.04, 17.35], [-0.163, 8.148, 19.072]]}, "run_times": ["melt and quench of 2 cells with the learned potential PET-MAD, 64 runs (160 atoms): 2,253 to 5,041 s each on 4 vCPUs (AMD EPYC, Intel Xeon).", "r²SCAN relaxation, 128 runs (160 atoms): 98 to 742 s each on 16 vCPUs (AMD EPYC, Intel Xeon).", "HSE06 single point, 4 runs (160 atoms): 437 to 565 s each on 16 vCPUs (AMD EPYC)."]}